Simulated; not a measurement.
{"formula": "Ca2MgPtAl3Ge2", "space_group": "Amm2", "property": "optical response and colour of a metal", "method": {"name": "r²SCAN", "program": "dft", "known_error": "In our tests on 21 metals, its reflectance near 633 nm missed the measured one by 4 percentage points in the median, but by 19 to 28 in copper, TiN and AuAl₂, and in an earlier test by 38 in VN."}, "notes": ["The spectrum is that of independent particles, without local fields or spin–orbit coupling. The free electrons' damping isn't calculated, but taken as 0.1 eV. The transitions between bands are smeared by 0.1 eV, and their lifetimes, which would smooth peaks and dips, are left out.", "A reflectance is a flat surface's at normal incidence, and the colour is that of its mirror reflection in daylight. They and ε are means over polarisations. The film is free-standing and has that mean ε, and the sunlight is AM1.5G. The sphere is far smaller than the wavelength, and a value for a range is a mean over photon energy.", "The lowest plasmon is taken as the first energy at which ε₁ rises through zero with an ε₂ under 2, or under 5 if that zero is sharp. The strongest peak of energy loss can lie far higher. Over 8 eV ε₁ often grazes zero, so the plasmon can be many eV wide, and another zero could have counted. Its energy hasn't been tested against measurement."], "values": {"unscreened_plasma_energy_of_free_electrons_eV": 3.65, "least_unscreened_plasma_energy_over_polarisations_eV": 3.46, "polarisation_of_plasmon_and_onset": "none, as they are those of the mean ε", "lowest_plasmon_eV": 14.88, "interband_onset_eV": null, "reflectance_percent": {"450 nm": 54, "550 nm": 51, "633 nm": 55, "650 nm": 55}, "permittivity_at_633_nm": {"ε1": 7.8, "ε2": 27}, "interband_ε2": {"0.5 eV": 9.6, "0.75 eV": 12, "1 eV": 9.6, "1.25 eV": 14, "1.5 eV": 21, "2 eV": 27, "3 eV": 18, "5 eV": 8.0}, "colour_CIELAB": {"L*": 78, "a*": 3, "b*": 0, "C*": 3}, "sunlight_absorbed_by_an_opaque_piece_percent": 49, "daylight_through_a_10_nm_film_percent": 20, "width_of_hyperbolic_range_eV": 0.0, "absorption_of_a_small_sphere_in_water_um2_per_um3": {"400 to 700 nm": 12, "700 to 1350 nm": 3.8}, "mean_interband_ε2_from_800_to_2500_nm": 13}, "structure": {"cell": {"a": 4.235, "b": 11.741, "c": 6.965}, "sites": [["Ca", "4d", 0, 0.2133, 0], ["Mg", "2a", 0, 0, 0.3794], ["Pt", "2a", 0, 0, 0.7698], ["Al", "2b", 0.5, 0, 0.0171], ["Al", "4e", 0.5, 0.1162, 0.6668], ["Ge", "4e", 0.5, 0.1586, 0.2849]], "relaxed_in": "r²SCAN", "starting_structure": "a calculated one from the Open Quantum Materials Database"}, "ground_state": {"method": "r²SCAN", "program": "dft", "energy_above_hull_meV_per_atom": 34, "magnetic_order": "none"}, "notes_on_the_results": {"notes": ["The free electrons' plasma energy is 3.65 eV (3.7 along a, 3.8 along b and 3.5 along c). The mean ε₁ first rises through zero at 0.79 eV, but with an ε₂ of 13 that is too damped to count as a plasmon. The lowest zero that is sharp, or has little loss, is the plasmon at 14.88 eV.", "Up to 8 eV, the mean ε₂ of the transitions between bands has a local peak of 27 at 1.9 eV. It is already over 1 at 0.3 eV, the lowest energy that is looked at, so no onset is given. A clear window, in which it stays under 1 just above the plasmon, is looked for only where the plasmon lies under 5 eV.", "At 633 nm, depending on the polarisation, it reflects 54% along a, 54% along b and 58% along c, a contrast of 4 points.", "The absorption of a small sphere of it in water has no strong, clear peak between 0.5 and 5 eV, but rises to 68 μm² per μm³ by 5 eV. The sphere's plasmon needs ε₁ near −3.5 and a small ε₂.", "From 2.81 eV to 4.27 eV, ε₁ is negative for one polarisation and positive for another, and that is the widest of several such stretches. But to count as hyperbolic it has to be larger in size than ε₂ in both, and no such range is 0.05 eV wide. Within that stretch it comes nearest at 3.72 eV, where ε is 4.3 + 11i along a, −4.0 + 12i along b and −4.8 + 12i along c."]}, "run_times": {"this_property": ["r²SCAN single point with independent-particle optics (9 atoms, 320 k-points, 80-point k-mesh for the optics, 109 bands, k·p interpolation between the k-points): 74 s on 4 vCPUs (AMD EPYC)."]}}